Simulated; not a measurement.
{"formula": "CaHgAl2Br8", "space_group": "R-3", "property": "electric field gradients and quadrupole couplings", "method": {"name": "r²SCAN+rVV10", "program": "dft", "known_error": "These runs use's own PAW data, which differ from the ground state's."}, "notes": ["The gradients are for atoms at rest. Vzz is the tensor's principal value of largest size. A coupling is the size of eQVzz/h, for the isotope's tabulated quadrupole moment Q (Stone, IAEA, INDC(NDS)-0833, 2021). A site's number counts its element's sites in the structure's order.", "Spin–orbit coupling is left out, which can move the gradients at and beside Hg. In our tests it moved some heavy elements' by next to nothing, and Bi's in Bi₂Se₃ by over half.", "We haven't compared a gradient at Hg with measurement, so the known error doesn't cover it.", "The remaining notes are on the crystal's structure and ground state.", "The gap of a halide in r²SCAN+rVV10 is typically 25 to 35% too narrow, by our tests."], "caution": "The crystal's structure or ground state is in some doubt; see the notes after the results.", "structure": {"cell": {"a": 6.752, "c": 28.849}, "sites": [["Ca", "3a", 0, 0, 0], ["Hg", "3b", 0, 0, 0.5], ["Al", "6c", 0, 0, 0.2456], ["Br", "6c", 0, 0, 0.1679], ["Br", "18f", 0.0166, 0.3312, 0.2752]], "relaxed_in": "r²SCAN+rVV10", "starting_structure": "a calculated one from the Alexandria database"}, "values": {"sites": {"Ca": {"Vzz_1e21_V_per_m2": -0.12, "asymmetry": 0.0, "isotope": "43Ca", "quadrupole_coupling_size_MHz": 0.119, "highest_NQR_line_MHz": 0.025}, "Hg": {"Vzz_1e21_V_per_m2": 1.9, "asymmetry": 0.0, "Vzz_axis": "along c", "isotope": "201Hg", "quadrupole_coupling_size_MHz": 17.8, "highest_NQR_line_MHz": 8.89}, "Al": {"Vzz_1e21_V_per_m2": -1.99, "asymmetry": 0.0, "isotope": "27Al", "quadrupole_coupling_size_MHz": 7.04, "highest_NQR_line_MHz": 2.11}, "Br1": {"Vzz_1e21_V_per_m2": 32.5, "asymmetry": 0.0, "isotope": "79Br", "quadrupole_coupling_size_MHz": 242, "highest_NQR_line_MHz": 121}, "Br2": {"Vzz_1e21_V_per_m2": 27.0, "asymmetry": 0.37, "isotope": "79Br", "quadrupole_coupling_size_MHz": 201, "highest_NQR_line_MHz": 103}}}, "ground_state": {"method": "r²SCAN+rVV10", "program": "dft", "energy_above_hull_meV_per_atom": 45, "magnetic_order": "none"}, "notes_on_the_results": {"notes": ["The remaining notes are on the crystal's structure and ground state.", "The crystal's relaxation moved far from the starting structure."]}, "run_times": {"this_property": ["r²SCAN+rVV10 single point with electric field gradients (12 atoms, 108 k-points): 20 s on 4 vCPUs (Intel Xeon)."]}}